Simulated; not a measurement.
{"formula": "Y2MnCrO6", "space_group": "P2_1/c", "property": "electric field gradients and quadrupole couplings", "method": {"name": "r²SCAN+U (U = 1.7 eV on Mn and 1 eV on Cr)", "program": "dft", "known_error": "In our tests on 74 crystals, none a known magnet or with a U, 83 quadrupole couplings lay typically 10% from the measured ones, but small ones can be far off, and in four salts with nearly degenerate d orbitals Fe's Mössbauer splittings were mostly 1.6 to 3 times too large."}, "notes": ["The gradients are for atoms at rest. Vzz is the tensor's principal value of largest size. A coupling is the size of eQVzz/h, for the isotope's tabulated quadrupole moment Q (Stone, IAEA, INDC(NDS)-0833, 2021). A site's number counts its element's sites in the structure's order.", "The gradients are those of the magnetic state, whose order, uneven filling of the orbitals or slight distortion can give a site a gradient or an asymmetry that the structure's symmetry forbids. Where it makes a site's atoms differ, the largest is given. An NQR line leaves out the hyperfine field of that order, which would split it.", "The remaining notes are on the crystal's structure and ground state.", "In our tests on oxides, the gap in r²SCAN with a U missed measured ones by 0.5 eV on average, and was about as often too wide as too narrow.", "r²SCAN+U can choose the wrong magnetic order, or give one to a crystal that really has none."], "caution": "Some of these results are doubtful; see the notes after them.", "structure": {"cell": {"a": 7.511, "b": 5.257, "c": 5.641, "beta": 90.42}, "sites": [["Y", "4e", 0.2503, 0.0184, 0.4263], ["Mn", "2a", 0, 0, 0], ["Cr", "2b", 0.5, 0, 0], ["O", "4e", 0.0549, 0.203, 0.6792], ["O", "4e", 0.2506, 0.6108, 0.5373], ["O", "4e", 0.4448, 0.193, 0.698]], "relaxed_in": "r²SCAN+U (U = 1.7 eV on Mn and 1 eV on Cr)", "starting_structure": "a calculated one from the Materials Project"}, "values": {"sites": {"Y": {"Vzz_1e21_V_per_m2": -7.15, "asymmetry": 0.29}, "Mn": {"Vzz_1e21_V_per_m2": -1.91, "asymmetry": 0.56, "Vzz_axis": "at 83° to its shortest bond (to O)", "isotope": "55Mn", "quadrupole_coupling_size_MHz": 15.3, "highest_NQR_line_MHz": 4.34}, "Cr": {"Vzz_1e21_V_per_m2": -1.99, "asymmetry": 0.86, "isotope": "53Cr", "quadrupole_coupling_size_MHz": 7.2, "highest_NQR_line_MHz": 4.02}, "O1": {"Vzz_1e21_V_per_m2": 5.53, "asymmetry": 0.39, "isotope": "17O", "quadrupole_coupling_size_MHz": 3.43, "highest_NQR_line_MHz": 0.999}, "O2": {"Vzz_1e21_V_per_m2": 5.12, "asymmetry": 0.27, "isotope": "17O", "quadrupole_coupling_size_MHz": 3.17, "highest_NQR_line_MHz": 0.937}, "O3": {"Vzz_1e21_V_per_m2": 5.19, "asymmetry": 0.41, "isotope": "17O", "quadrupole_coupling_size_MHz": 3.21, "highest_NQR_line_MHz": 0.933}}}, "ground_state": {"method": "r²SCAN+U", "program": "dft", "energy_above_hull_meV_per_atom": 9, "magnetic_order": "antiferromagnetic"}, "notes_on_the_results": {"notes": ["By Löwdin's projections, Mn's d orbitals hold 5.06 electrons, and dxy + dx²−y² − (dxz + dyz)/2 − dz² is −0.30, with z along the axis of Vzz. These counts move charge from anions to cations, so they compare only between sites with like neighbours, and to about 0.03 electron. A positive imbalance makes Vzz more positive, but uneven p orbitals, which aren't counted, often outweigh it.", "Where the asymmetry is near 1, Vzz's sign and axis say little.", "The remaining notes are on the crystal's structure and ground state.", "The electrons with a U may settle in several states, and this is the lowest that a search found in this cell."]}, "run_times": {"this_property": ["r²SCAN+U single point with electric field gradients (40 atoms, 96 k-points, spin-polarised): 1.7 min on 16 vCPUs (AMD EPYC).", "r²SCAN+U single point (40 atoms, 96 k-points, spin-polarised): 2.0 min on 16 vCPUs (AMD EPYC).", "Together these used 59 vCPU-minutes."]}}